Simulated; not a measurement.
{"formula": "Ir2PtZn8", "space_group": "Cmmm", "property": "plasma frequency and Fermi velocity", "method": {"name": "r²SCAN", "program": "The DFT code and BoltzTraP2 26.3.1", "known_error": "In our tests on 28 metals, its plasma frequencies missed the measured ones by 13% in the median and were mostly too high, most of all in the magnets Fe and FeSn, at 1.7 and 2.6 times the measured."}, "notes": ["BoltzTraP2 interpolated the bands from 531 irreducible k-points. The sums over the Fermi surface are at 300 K, without spin–orbit coupling. The plasma frequency is Drude's, unscreened. All electrons are taken to have one mean free path λ, which isn't calculated. Correlations that make electrons heavier are left out."], "structure": {"cell": {"a": 7.775, "b": 10.149, "c": 4.149}, "sites": [["Ir", "4i", 0, 0.1248, 0], ["Pt", "2c", 0.5, 0, 0.5], ["Zn", "4h", 0.1683, 0, 0.5], ["Zn", "4j", 0, 0.2531, 0.5], ["Zn", "8p", 0.1664, 0.3644, 0]], "relaxed_in": "r²SCAN", "starting_structure": "a calculated one from the Alexandria database"}, "values": {"plasma_frequency_eV": 4.62, "rms_fermi_velocity_1e5_m_per_s": 5.51, "resistivity_times_mean_free_path_1e-16_ohm_m2": 13.7, "lowest_plasma_frequency_eV": 3.84, "highest_plasma_frequency_eV": 5.67, "resistivity_times_mean_free_path_along_best_axis_1e-16_ohm_m2": 8.89, "resistivity_times_mean_free_path_along_worst_axis_1e-16_ohm_m2": 20.5}, "ground_state": {"method": "r²SCAN", "program": "dft", "energy_above_hull_meV_per_atom": 81, "magnetic_order": "none"}, "notes_on_the_results": {"notes": ["The plasma frequency is 5.67 eV along c, 4.16 along a and 3.84 along b, with a root mean square of 4.62. On their own k-mesh, these sums have 0.40 states per eV and atom at the Fermi level.", "The resistivity times λ is 8.89 × 10⁻¹⁶ Ω m² along c, 17.2 along a and 20.5 along b, with a harmonic mean of 13.7."]}, "run_times": {"this_property": ["r²SCAN single point with band energies, 5 runs (11 atoms, 250 k-points): from 10 s (bands at 88 k-points) to 21 s (bands at 531 k-points) on 16 vCPUs (AMD EPYC), summing to 69 s.", "BoltzTraP2, band interpolation and Boltzmann transport, 3 runs (11 atoms, 7 bands): from 8 s (88 irreducible k-points) to 13 s (531 irreducible k-points) on 4 vCPUs, summing to 29 s.", "Together these used 20 vCPU-minutes."]}}